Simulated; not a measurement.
{"title": "H₂O breaking the last Si–O back bond of (*O)SiF₃, on amorphous SiO₂ with 1.4 free OH per nm² (after 2 HF), at site 2", "sort": "cleavage of the last back bond", "process": "chemical etching, by neutral molecules or atoms in a vacuum, with no ions, light or solvent", "equation": "(*O)SiF₃ + H₂O(g) → *OH + SiF₃(OH)(g)", "notation": "A star marks an atom that is bound to the rest of the solid, a dot a dangling bond, and (g) one molecule or atom in the gas.", "surface": "amorphous SiO₂ with 1.4 free OH per nm². On the reacting Si atom, F took the place of OH. The surface had already been through (*O)₃SiF + HF(g) → (*O)₂SiF₂ + *OH. Then came (*O)₂SiF₂ + HF(g) → (*O)SiF₃ + *OH. Each earlier step gave the lowest such product that a search found, whatever its barrier. The values are those of this slab's site 2 alone, and a glass's other sites can differ widely, even with the same formula.", "molecules": ["H₂O, water"], "series": [{"series": "A molecule breaks one of a surface atom's bonds (the proton's relay: none; the surface: amorphous SiO₂ with 1.4 free OH per nm²; the site: 2; the bond: to *O (a back bond); the atom's end groups: F₃; the atom's bonds to the solid: 1; the earlier steps: 2 × HF)", "what_changes": "the etchant", "here": "H₂O"}, {"series": "A molecule breaks one of a surface atom's bonds (the etchant: H₂O; the proton's relay: none; the atom's end groups: F₃; the atom's bonds to the solid: 1; the earlier steps: 2 × HF; the kind of bond: one to the solid)", "what_changes": "the surface and its site", "here": "amorphous SiO₂ with 1.4 free OH per nm²; site 2; (*O)SiF₃; bond to *O (a back bond)"}, {"series": "A molecule breaks one of a surface atom's bonds (the etchant: H₂O; the proton's relay: none; the surface: amorphous SiO₂ with 1.4 free OH per nm²; the site: 2; the atom's end groups at first: F; the kind of bond: one to the solid; the earlier steps' gas: HF)", "what_changes": "the number of earlier steps on that atom", "here": "2, (*O)SiF₃, bond to *O (a back bond)"}], "method": {"slab": "The slab was cut from a glass that the learned potential PET-MAD-S 1.6 quenched from the melt, and that r²SCAN+rVV10 relaxed to zero stress. Its lower part is held, and the cut bonds there are capped with H or OH. That potential chose which silanols to condense, and annealed the top, and r²SCAN+rVV10 then chose among several forms. For this record DFT relaxed all but the 34 held atoms of the slab's 98 (Si₂₉H₉O₅₇F₃), in a periodic cell of 12.05 by 12.04 Å at 91° (1.45 nm²) that is 25 Å high. The cell's sides and the held atoms' places were set beforehand, with our DFT code, another plane-wave PAW code.", "dft": "Plane-wave PAW DFT in VASP 6.6.1, with a cutoff of 500 eV, the Γ point alone, Gaussian smearing of 0.01 eV and a dipole correction. Each gas is one molecule in a box, at the same cutoff. The PAW datasets are VASP's F_GW_new, H_GW, O_GW_new and Si, whose projectors are applied in real space on slabs. Structures were converged on r²SCAN+rVV10's own forces, to 0.03 eV/Å unless a doubt says otherwise, by our optimiser, in which a learned potential only chooses the next point. Each energy is then a single point from a fresh start, with its total moment held at a whole number. Where a closed shell on a slab had orbitals that polarise easily, or a narrow gap, a start with opposed moments was tried too, and a triplet if that won, if the gap was narrow or, in r²SCAN+rVV10, if one atom had filled and empty levels close together. A molecule with a small gap was tried at other total moments. Other methods began from r²SCAN+rVV10's moments, and on a slab kept an open shell's total. The lowest state is given, and that search can miss a lower one. The values in HSE06-D3(BJ), rev-vdW-DF2 and RPBE are such single points on r²SCAN+rVV10's structures, and not those methods' own minima or saddles. RPBE has no dispersion term, so can put a state that dispersion binds, as it does a large adsorbed molecule, far too high. Short launches in RPBE start each run, seed its spins, and print the charges of r²SCAN+rVV10's orbitals, which they then hold still. Their energies and forces, of which VASP can warn, aren't used. HSE06's exact exchange is on VASP's coarser grid (PRECFOCK = Fast), which by an estimate puts about 1% of such cases off by 0.02 to 0.05 eV, or over 10% of a small value.", "search": "Paths were searched with the potential PET-MAD (PET-MAD-S 1.6, learned from r²SCAN without spin), with D3(BJ) added. From 1 choice of reacting atoms it relaxed 169 poses with the bonds half made, tried to climb from 19 of them to saddles, and drove the bonds from 16 other starts, and found 34 paths, repeats included. 5 of the lowest paths were then tried in DFT. The record gives one that runs downhill from the gas if there is one, and otherwise the lowest, preferring those without side reactions. Each saddle has a negative curvature in DFT, and was followed down on both sides. A lower path, or another reaction altogether, may exist. Any barrier between the gas and the path's start wasn't searched for in DFT. Beside those counts, a second search from 33 new starts, with another learned potential, offered DFT one further path. The lowest product was also sought by a second search, from new starts.", "clusters": "A value “on a cluster” is the slab's in HSE06-D3(BJ), plus the named method's less HSE06-D3(BJ)'s on H15F3O7Si5, which is cut from each structure around the reacting atoms, with H on its 13 cut bonds. A gas is its own cluster. Those runs are PySCF's, all-electron and scalar-relativistic (X2C), with density fitting and no counterpoise correction. The functionals are in x2c-TZVPPall with added diffuse functions, and the VV10 and rVV10 terms are evaluated on densities that were converged without them. Whatever the cluster leaves out, such as most of a molecule's binding by dispersion, stays the hybrid's. As a test of the cut, the change from r²SCAN+rVV10 to HSE06-D3(BJ) in the barrier differs by 0.00 eV between cluster and slab, or 0% of that value. In six steps of deposition, ωB97M-V's values on a cluster lay a mean 0.07 eV (6%) from its values on the whole slab in our DFT code, mostly binding more, and 0.19 eV (25%) for one adsorption.", "zero_point_terms": "They are harmonic, from the vibrations of 9 atoms at and around the reacting bonds, with all the others held. DFT's are from central differences of 0.03 Å, which soften the turning of an X–H, so that a free H₂'s or HF's reads up to about 200i cm⁻¹. "}, "known_errors": ["Where 17 saddles from the same search were set against experiments, mostly for small molecules on silicon and metals, r²SCAN+rVV10's energy from the gas was off by 0.38 eV on average (70% of their mean size), and too low in 16. Against seven measured activation energies of eliminations from silanes, halodisilanes and germanes in the gas, r²SCAN+rVV10 with zero-point terms was off by 0.18 eV on average (8%), and missed our mark on the changes between like reactions (0.28 eV off, or about 100% of their mean size). On those molecules ωB97M-V (7%) and CCSD(T) (5%) met our marks. The highest step of one atom's removal didn't predict the measured activation energies of eight whole etches of Si and SiO₂, and missed our mark. Three of those, all by halogens or their atoms, had a stage for which no path to a stable product was found, and the other five were off by 0.8 eV on average (about 80%). These checks, and any counts of repeated searches, are from calculations in our DFT code, another code. The quickest 26 of 28 steps that were searched afresh in both codes had the same sort of outcome, though in one a search found only a part of the path. Their r²SCAN+rVV10 barriers and other energies differed by a mean 0.018 eV (under 2%), and by at most 0.05 eV but for two reaction energies (0.13 and 0.28 eV), whose searches probably found different products. The other 2 weren't compared.", "In a random 44 steps with a whole barrier, a harder search from another seed moved that by a mean 0.04 eV (3%), and lowered no highest saddle by over 0.05 eV, but in two it found only a barrier 0.3 or 0.5 eV (5 or 48%) higher. Of eight with a partial or stray path, it lowered one by 1.05 eV (75% of those barriers' mean). Of 11 with no barrier, it gave a saddle in one. ", "Energies are electronic ones, extrapolated to no smearing, with no zero-point, thermal or entropy terms and no spin–orbit coupling. They hold for this slab and coverage, and the slab's size wasn't varied for this case.", "A surface that earlier steps prepared may not be in its lowest form. "], "doubts": ["This is one patch of 1.5 nm² of one glass, whose sites differ from each other and from other patches'. It has strained small rings, and hollows about 5 Å deep. Its two silanols are a vicinal pair, with no hydrogen bond. One top Si is strongly flattened, and may be unusually reactive.", "Some of these results are doubtful; see the notes after them."], "reacting_bonds": {"mechanism_searched": "The reacting Si atom gains OH, and the O atom from which it parts gains H.", "site_and_mechanism": "directly", "bonds_to_form": ["Si72–O99", "O70–H100"], "bonds_to_break": ["O99–H100", "Si72–O70"]}, "outcome": "One saddle was found on the path. ", "values": [{"quantity": "barrier", "definition": "The energy of the saddle less that of the adsorbed complex. The path itself starts 0.47 eV above the latter, and no barrier between those two was calculated.", "eV": {"r²SCAN+rVV10": 1.02, "HSE06-D3(BJ)": 1.05, "rev-vdW-DF2": 0.93, "RPBE": 1.2, "ωB97M-V on a cluster": 1.15}, "agreement": "The slab's 3 methods with dispersion span 0.12 eV, or 12% of r²SCAN+rVV10's value.", "zero_point_term_to_add_eV": {"r²SCAN+rVV10": -0.14}}, {"quantity": "saddle's energy from the gas", "definition": "The energy of the saddle less that of the reactants apart. It's negative where the saddle lies below the gas's level.", "eV": {"r²SCAN+rVV10": 0.39, "HSE06-D3(BJ)": 0.53, "rev-vdW-DF2": 0.39, "RPBE": 1.19, "ωB97M-V on a cluster": 0.58}, "agreement": "The slab's 3 methods with dispersion agree on the sign, and span 0.14 eV, or 36% of r²SCAN+rVV10's value. RPBE, without dispersion, has the same sign as r²SCAN+rVV10.", "zero_point_term_to_add_eV": {"r²SCAN+rVV10": -0.01}}, {"quantity": "reverse barrier", "definition": "The energy of the saddle less that of the path's end.", "eV": {"r²SCAN+rVV10": 0.93, "HSE06-D3(BJ)": 0.99, "rev-vdW-DF2": 0.9, "RPBE": 1.11, "ωB97M-V on a cluster": 1.03}, "agreement": "The slab's 3 methods with dispersion span 0.09 eV, or 10% of r²SCAN+rVV10's value.", "zero_point_term_to_add_eV": {"r²SCAN+rVV10": -0.1}}, {"quantity": "adsorption energy", "definition": "The energy of the adsorbed complex less that of the reactants apart. It's negative where the gas binds, before it reacts. Only places near the reacting sites were searched.", "eV": {"r²SCAN+rVV10": -0.63, "HSE06-D3(BJ)": -0.52, "rev-vdW-DF2": -0.54, "RPBE": -0.02, "ωB97M-V on a cluster": -0.57}, "agreement": "The slab's 3 methods with dispersion agree on the sign, and span 0.11 eV, or 17% of r²SCAN+rVV10's value.", "zero_point_term_to_add_eV": {"r²SCAN+rVV10": 0.13}}, {"quantity": "reaction energy", "definition": "The energy of the products apart less that of the reactants apart. It's negative where the step releases energy. The surface after was relaxed from this path's end, and may not be in its lowest form.", "eV": {"r²SCAN+rVV10": 0.3, "HSE06-D3(BJ)": 0.35, "rev-vdW-DF2": 0.25, "RPBE": -0.04, "ωB97M-V on a cluster": 0.34}, "agreement": "The slab's 3 methods with dispersion agree on the sign, and span 0.10 eV, or 33% of r²SCAN+rVV10's value. RPBE, without dispersion, has the opposite sign to r²SCAN+rVV10.", "zero_point_term_to_add_eV": {"r²SCAN+rVV10": 0.03}}, {"quantity": "reaction energy to the lowest product found", "definition": "The same equation's energy, to the lowest product of a separate search over sites and conformers, which a learned potential proposed and DFT relaxed. No path to that product was calculated. This case's series take this value. Its route or site: directly. In it O70 is bonded to H100 and Si79; H100 is bonded to O70.", "eV": {"r²SCAN+rVV10": 0.24, "HSE06-D3(BJ)": 0.28, "rev-vdW-DF2": 0.18, "RPBE": -0.1}, "agreement": "The slab's 3 methods with dispersion agree on the sign, and span 0.10 eV, or 42% of r²SCAN+rVV10's value. RPBE, without dispersion, has the opposite sign to r²SCAN+rVV10."}, {"quantity": "reaction energy before anything leaves", "definition": "The energy of the path's end less that of the reactants apart.", "eV": {"r²SCAN+rVV10": -0.55, "HSE06-D3(BJ)": -0.46, "rev-vdW-DF2": -0.51, "RPBE": 0.08, "ωB97M-V on a cluster": -0.45}, "agreement": "The slab's 3 methods with dispersion agree on the sign, and span 0.09 eV, or 16% of r²SCAN+rVV10's value. RPBE, without dispersion, has the opposite sign to r²SCAN+rVV10.", "zero_point_term_to_add_eV": {"r²SCAN+rVV10": 0.09}}, {"quantity": "desorption energy of what leaves", "definition": "The energy of the products apart less that of the path's end. It includes the surface's relaxation afterwards, and no barrier to it was searched for.", "eV": {"r²SCAN+rVV10": 0.85, "HSE06-D3(BJ)": 0.81, "rev-vdW-DF2": 0.76, "RPBE": -0.12, "ωB97M-V on a cluster": 0.79}, "agreement": "The slab's 3 methods with dispersion agree on the sign, and span 0.09 eV, or 11% of r²SCAN+rVV10's value. RPBE, without dispersion, has the opposite sign to r²SCAN+rVV10.", "zero_point_term_to_add_eV": {"r²SCAN+rVV10": -0.06}}], "rate_constants": {"about": "log₁₀ of rates in s⁻¹ over one saddle at one site, by harmonic transition-state theory. Each takes its method's energies, and r²SCAN+rVV10's quantum vibrations of the atoms that the zero-point terms cover, with those under 50 cm⁻¹ raised to that. The spread is that of the methods with dispersion. It isn't the whole error, since tunnelling, other paths, anharmonic motion and the other atoms' entropy are left out. None is given where a barrier is too low for the theory, or from a molecule that the method binds by under 3kT. They haven't been checked against measurements, and aren't rates of growth or etching.", "tables": [{"of": "From the gas over the saddle. It's for a free site and an ideal gas at 1 Torr, and holds while adsorbed molecules mostly desorb again. None is given where they would mostly fill the site. ", "rates": [{"celsius": 25, "log10_per_second": {"r²SCAN+rVV10": -4.2, "HSE06-D3(BJ)": -6.7, "rev-vdW-DF2": -4.2, "RPBE": -17.7, "ωB97M-V on a cluster": -7.4}, "spread_in_decades": 3.2}, {"celsius": 250, "log10_per_second": {"r²SCAN+rVV10": -1.8, "HSE06-D3(BJ)": -3.2, "rev-vdW-DF2": -1.8, "RPBE": -9.5, "ωB97M-V on a cluster": -3.6}, "spread_in_decades": 1.8}, {"celsius": 600, "log10_per_second": {"r²SCAN+rVV10": -0.4, "HSE06-D3(BJ)": -1.2, "rev-vdW-DF2": -0.4, "RPBE": -5.0, "ωB97M-V on a cluster": -1.5}, "spread_in_decades": 1.1}]}, {"of": "From the adsorbed complex over the saddle. The molecule can desorb instead, so this doesn't rank gases by how readily they react. ", "rates": [{"celsius": 25, "log10_per_second": {"r²SCAN+rVV10": -2.0, "HSE06-D3(BJ)": -2.6, "rev-vdW-DF2": -0.5, "RPBE": null, "ωB97M-V on a cluster": -4.2}, "spread_in_decades": 3.7}, {"celsius": 250, "log10_per_second": {"r²SCAN+rVV10": 4.3, "HSE06-D3(BJ)": 4.0, "rev-vdW-DF2": 5.2, "RPBE": null, "ωB97M-V on a cluster": 3.1}, "spread_in_decades": 2.1}, {"celsius": 600, "log10_per_second": {"r²SCAN+rVV10": 7.7, "HSE06-D3(BJ)": 7.5, "rev-vdW-DF2": 8.3, "RPBE": null, "ωB97M-V on a cluster": 7.0}, "spread_in_decades": 1.3}]}, {"of": "Backwards from the path's end over the saddle. The molecule can desorb instead, so this doesn't rank gases by how readily they react.", "rates": [{"celsius": 25, "log10_per_second": {"r²SCAN+rVV10": -1.5, "HSE06-D3(BJ)": -2.5, "rev-vdW-DF2": -1.0, "RPBE": null, "ωB97M-V on a cluster": -3.1}, "spread_in_decades": 2.1}, {"celsius": 250, "log10_per_second": {"r²SCAN+rVV10": 4.5, "HSE06-D3(BJ)": 3.9, "rev-vdW-DF2": 4.8, "RPBE": null, "ωB97M-V on a cluster": 3.6}, "spread_in_decades": 1.2}, {"celsius": 600, "log10_per_second": {"r²SCAN+rVV10": 7.7, "HSE06-D3(BJ)": 7.4, "rev-vdW-DF2": 7.9, "RPBE": null, "ωB97M-V on a cluster": 7.2}, "spread_in_decades": 0.7}]}]}, "states": {"about": "All of these are r²SCAN+rVV10's, unless a key names another method. An atom's number is its place in the cell, and a bonded neighbour is any atom within about 1.3 times the sum of the covalent radii, which at a saddle can be a mere contact. Energies count from the surface before the step, with any arriving gas far away. An imaginary wavenumber is from DFT's curvature along a direction that the optimiser's model gave, so its size is roughly a lower limit. Stiff vibrations are the harmonic ones above 1300 cm⁻¹, of the atoms around the reacting bonds alone. A slab's gap and edges are those of the whole thin slab at its k-points, surface states and underside included, so they aren't the material's own. Where a molecule has no bound empty level, its LUMO is a state of its box. The dipole is the whole cell's, and is positive where its positive end is on top. Bader's charges are from VASP's smooth valence density, in basins that critic2 found, and in tests lay up to 0.23 e from those of our DFT code (about 6% of Si's, and 10% of H's). ", "in_order": [{"state": "the surface before the step", "is": "a minimum", "lengths_Å": {"Si72–O70": 1.59}, "bonded_neighbours_Å": {"O70": "Si72 1.59, Si79 1.62", "Si72": "F94 1.56, F95 1.57, F97 1.58, O70 1.59"}, "bader_charges_e": {"O70": -1.62, "Si72": 3.29}, "gap_eV": {"r²SCAN+rVV10": 5.93, "HSE06-D3(BJ)": 7.06}, "band_edges_from_the_vacuum_eV": {"r²SCAN+rVV10": {"highest_filled": -8.31, "lowest_empty": -2.38}, "HSE06-D3(BJ)": {"highest_filled": -9.25, "lowest_empty": -2.19}}, "dipole_e_Å": -0.7, "angles_deg": {"Si72–O70–Si79": 143}}, {"state": "the arriving gas", "is": "a molecule of H₂O", "lengths_Å": {"O99–H100": 0.96}, "stiff_vibrations_per_cm": [1629, 3778, 3882], "bonded_neighbours_Å": {"O99": "H100 0.96, H101 0.96", "H100": "O99 0.96"}, "bader_charges_e": {"O99": -1.25, "H100": 0.62}, "homo_lumo_gap_eV": {"r²SCAN+rVV10": 7.19, "HSE06-D3(BJ)": 7.95}}, {"state": "the adsorbed complex", "is": "a minimum off the path, the lowest that was found with the gas whole, which may lie at another site", "energy_eV": -0.63, "lengths_Å": {"O99–H100": 0.98, "O99–H96": 1.65, "H100–O60": 1.78}, "stiff_vibrations_per_cm": [1665, 3521, 3673], "bonded_neighbours_Å": {"O60": "H98 0.97, Si46 1.62", "H96": "O91 0.99", "O99": "H101 0.97, H100 0.98", "H100": "O99 0.98"}, "bader_charges_e": {"O60": -1.47, "H96": 0.7, "O99": -1.32, "H100": 0.69, "sum over the atoms from the gas": 0.02}, "gap_eV": {"r²SCAN+rVV10": 5.84, "HSE06-D3(BJ)": 6.99}, "dipole_e_Å": -0.64}, {"state": "the path's start", "is": "a minimum", "energy_eV": -0.16, "lengths_Å": {"Si72–O99": 1.81, "O70–H100": 2.15, "O99–H100": 0.97, "Si72–O70": 1.73}, "other_bonds_since_the_reactants": "O50–Si71 formed"}, {"state": "the saddle", "is": "a saddle", "energy_eV": 0.39, "lengths_Å": {"Si72–O99": 1.69, "O70–H100": 1.26, "O99–H100": 1.16, "Si72–O70": 2.0}, "angles_deg": {"H100–O99–Si72": 88, "O70–Si72–O99": 71, "O99–H100–O70": 127, "Si72–O70–H100": 73}, "imaginary_wavenumber_per_cm": 1020, "stiff_vibrations_per_cm": [2016, 2930], "bonded_neighbours_Å": {"O70": "H100 1.26, Si79 1.63, Si72 2.00", "Si72": "F95 1.59, F97 1.59, F94 1.60, O99 1.69, O70 2.00", "O99": "H101 1.01, H100 1.16, Si72 1.69", "H100": "O99 1.16, O70 1.26"}, "bader_charges_e": {"O70": -1.54, "Si72": 3.28, "O99": -1.47, "H100": 0.66}, "gap_eV": {"r²SCAN+rVV10": 5.84, "HSE06-D3(BJ)": 6.98}, "dipole_e_Å": -0.75, "other_bonds_since_the_reactants": "O50–Si71 formed"}, {"state": "the path's end", "is": "a minimum", "energy_eV": -0.55, "lengths_Å": {"Si72–O99": 1.6, "O70–H100": 0.97, "O99–H100": 1.85, "Si72–O70": 3.47}, "stiff_vibrations_per_cm": [3262, 3586], "bonded_neighbours_Å": {"O70": "H100 0.97, Si79 1.62", "Si72": "F94 1.57, F97 1.57, F95 1.58, O99 1.60", "O99": "H101 0.99, Si72 1.60", "H100": "O70 0.97"}, "bader_charges_e": {"O70": -1.5, "Si72": 3.27, "O99": -1.53, "H100": 0.7}, "gap_eV": {"r²SCAN+rVV10": 5.82, "HSE06-D3(BJ)": 6.95}, "dipole_e_Å": -0.46, "other_bonds_since_the_reactants": "O50–Si71 formed"}, {"state": "the surface after the step", "is": "a minimum", "lengths_Å": {"O70–H100": 0.96}, "stiff_vibrations_per_cm": [3804], "bonded_neighbours_Å": {"O70": "H100 0.96, Si79 1.63", "H100": "O70 0.96"}, "bader_charges_e": {"O70": -1.49, "H100": 0.69}, "gap_eV": {"r²SCAN+rVV10": 5.93, "HSE06-D3(BJ)": 7.03}, "band_edges_from_the_vacuum_eV": {"r²SCAN+rVV10": {"highest_filled": -7.74, "lowest_empty": -1.81}, "HSE06-D3(BJ)": {"highest_filled": -8.67, "lowest_empty": -1.64}}, "dipole_e_Å": -0.21}, {"state": "the leaving gas", "is": "a molecule of SiHOF₃", "lengths_Å": {"Si72–O99": 1.6}, "stiff_vibrations_per_cm": [3871], "bonded_neighbours_Å": {"Si72": "F94 1.56, F97 1.57, F95 1.57, O99 1.60", "O99": "H101 0.96, Si72 1.60"}, "bader_charges_e": {"Si72": 3.28, "O99": -1.44}, "homo_lumo_gap_eV": {"r²SCAN+rVV10": 8.53, "HSE06-D3(BJ)": 9.32}}]}, "structures": {"about": "Positions in Å of the reacting groups and the atoms that hold them, with the vacuum along +z. The minima and saddles are r²SCAN+rVV10's. The slab is periodic in its plane, so two bonded atoms may be printed a cell apart.", "the path's start": "O70 9.75 7.00 14.87; Si72 8.67 7.67 16.04; Si79 11.31 6.57 14.96; F94 7.73 8.66 16.90; F95 9.75 7.50 17.22; F97 7.62 6.45 15.93; O99 8.46 8.92 14.74; H100 9.00 8.79 13.95; H101 8.07 9.85 14.76", "the saddle": "O70 9.74 7.18 14.78; Si72 8.39 7.82 16.11; Si79 11.27 6.64 14.93; F94 7.28 8.61 16.95; F95 9.53 7.73 17.21; F97 7.62 6.44 15.89; O99 8.44 8.92 14.83; H100 9.31 8.29 14.38; H101 8.12 9.87 14.70", "the path's end": "O70 9.77 6.84 14.99; Si72 6.66 8.03 15.94; Si79 11.36 6.53 14.93; F94 6.38 8.73 17.32; F95 7.12 6.55 16.22; F97 5.29 7.93 15.18; O99 7.84 8.76 15.14; H100 9.38 7.73 15.04; H101 7.81 9.70 14.85"}, "notes_on_the_results": {"doubts": ["The path's start lies 0.47 eV above the adsorbed complex. No path up to it was converged, so a higher saddle may lie there."]}, "run_times": ["search for the lowest product with the learned potential PET-MAD and D3(BJ), 3 runs (96 to 101 atoms): 470 to 661 s each on 16 vCPUs (AMD EPYC).", "relaxations with the learned potential PET-MAD and D3(BJ) (98 atoms): 510 s on 8 vCPUs (AMD EPYC).", "search for the step's paths with the learned potential PET-MAD and D3(BJ) (101 atoms): 4,538 s on 16 vCPUs (AMD EPYC).", "starts for a second search with the learned potential PET-MAD and D3(BJ) (101 atoms): 534 s on 8 vCPUs (AMD EPYC).", "searches for saddles and their ends with a learned potential, and not DFT (101 atoms): 112 s on one shared H100.", "single points on a second search's paths with the learned potential PET-MAD and D3(BJ) (101 atoms): 111 s on 4 vCPUs (AMD EPYC).", "first guesses at the step's saddles with the learned potential PET-MAD and D3(BJ) (101 atoms): 274 s on 16 vCPUs (Intel Xeon).", "relaxations with a learned potential, and not DFT (95 atoms): 45 s on one shared H100.", "checks of the proposed structures with the learned potential PET-MAD and D3(BJ) (101 atoms): 80 s on 8 vCPUs (AMD EPYC).", "single points of a molecule or a capped cluster in HSE06-D3(BJ), ωB97M-V, r²SCAN+rVV10, in a triple-zeta basis, in PySCF, 4 runs (27 to 30 atoms): 198 to 324 s each on 16 vCPUs (AMD EPYC).", "single points of a molecule or a capped cluster in HSE06-D3(BJ), ωB97M-V, r²SCAN+rVV10, in a triple-zeta basis, in PySCF, 3 runs (3 to 24 atoms): 12 to 283 s each on 8 vCPUs (AMD EPYC, Intel Xeon)."]}